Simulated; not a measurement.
{"formula": "P2TeSe6", "space_group": "R3", "property": "Seebeck coefficient against doping and temperature", "of": {"carriers": "holes"}, "method": {"name": "Boltzmann equation at a constant relaxation time, on r²SCAN's bands with spin–orbit coupling and without rVV10", "program": "The DFT code and BoltzTraP2 26.3.1", "known_error": "In our only tests with gaps over 1 eV in r²SCAN, on three oxides and TiCoSb, whose gaps reach 2.2 eV, it fell short of all 14 measured coefficients, typically by a third."}, "notes": ["Each mass is that of one parabolic band with as many holes and the same conductivity or Seebeck coefficient. Those are of the holes alone, and count the undoped crystal's own among them.", "The values without an axis are for grains of all orientations side by side.", "While one sign of carrier conducts, the coefficient depends on how the relaxation time changes with energy, and not on its length. The second set of values has scattering in proportion to the density of states, which in doped crystals missed measurements by more, nearly always falling short, and sometimes had the wrong sign.", "The highest power factor is sought among the dopings of 10¹⁷ to 10²¹ per cm³ that give the coefficient the carriers' own sign, and leave the Fermi level within 0.5 eV of the gap.", "Doping only moves the Fermi level in the static crystal's bands, which is crude at 10²¹ per cm³. Phonon drag and polarons are left out, and whether the crystal can be so doped or so heated isn't calculated.", "The remaining notes are on the crystal's structure and ground state.", "The gap in r²SCAN+rVV10 is typically 20 to 30% too narrow, by our tests.", "With spin–orbit coupling a gap in r²SCAN+rVV10 is usually too narrow, so it needn't be nearer the real one than the gap without."], "caution": "Some of these results are doubtful; see the notes after them.", "structure": {"cell": {"a": 6.466, "c": 20.009}, "sites": [["P", "3a", 0, 0, 0], ["P", "3a", 0, 0, 0.112], ["Te", "3a", 0, 0, 0.3881], ["Se", "9b", 0.0106, 0.6709, 0.8098], ["Se", "9b", 0.0183, 0.3342, 0.6357]], "relaxed_in": "r²SCAN+rVV10", "starting_structure": "a guess, made by putting other elements into another crystal's structure, and relaxing or resizing it with learned potentials"}, "values": {"net_doping_per_cm3": [1e+18, 1e+19, 1e+20, 1e+21], "seebeck_coefficient_microvolt_per_K": {"300 K": [652, 454, 260, 100], "600 K": [734, 535, 338, 146], "900 K": [721, 565, 368, 168]}, "seebeck_coefficient_with_scattering_by_density_of_states_microvolt_per_K": {"300 K": [608, 410, 213, 64], "600 K": [690, 491, 295, 117], "900 K": [686, 535, 338, 147]}, "seebeck_coefficient_by_axis_microvolt_per_K": {"a": {"300 K": [655, 457, 262, 101], "600 K": [735, 536, 339, 147], "900 K": [727, 566, 368, 169]}, "c": {"300 K": [645, 447, 253, 98], "600 K": [729, 531, 334, 145], "900 K": [702, 562, 364, 166]}}, "conductivity_over_relaxation_time_1e18_per_ohm_m_s": {"300 K": [0.016, 0.16, 1.6, 16], "600 K": [0.015, 0.15, 1.5, 14], "900 K": [0.014, 0.13, 1.3, 12]}, "conductivity_over_relaxation_time_by_axis_1e18_per_ohm_m_s": {"a": {"300 K": [0.019, 0.19, 1.9, 18], "600 K": [0.017, 0.17, 1.7, 16], "900 K": [0.016, 0.15, 1.5, 14]}, "c": {"300 K": [0.012, 0.12, 1.2, 11], "600 K": [0.011, 0.11, 1.0, 9.6], "900 K": [0.0098, 0.091, 0.9, 8.3]}}, "undoped_seebeck_coefficient_microvolt_per_K": {"600 K": 237, "900 K": 253}, "undoped_seebeck_coefficient_with_scattering_by_density_of_states_microvolt_per_K": {"600 K": 88, "900 K": 183}, "undoped_seebeck_coefficient_by_axis_microvolt_per_K": {"a": {"600 K": 307, "900 K": 306}, "c": {"600 K": 44, "900 K": 106}}, "undoped_conductivity_over_relaxation_time_1e18_per_ohm_m_s": {"600 K": 4.1e-05, "900 K": 0.0043}, "undoped_conductivity_over_relaxation_time_by_axis_1e18_per_ohm_m_s": {"a": {"600 K": 4.5e-05, "900 K": 0.0047}, "c": {"600 K": 3.3e-05, "900 K": 0.0034}}, "undoped_carriers_of_each_sign_per_cm3": {"600 K": 1600000000000000.0, "900 K": 2.1e+17}, "fermi_level_below_the_valence_band_top_eV": {"300 K": [-0.13, -0.07, -0.01, 0.09], "600 K": [-0.32, -0.2, -0.08, 0.07], "900 K": [-0.53, -0.35, -0.17, 0.03]}, "conductivity_mass_in_electron_masses": {"300 K": [1.7, 1.7, 1.7, 1.8], "600 K": [1.9, 1.9, 1.9, 2.0], "900 K": [2.1, 2.1, 2.2, 2.3]}, "seebeck_mass_in_electron_masses": {"300 K": [3.4, 3.4, 3.4, 3.6], "600 K": [3.2, 3.2, 3.2, 2.9], "900 K": [2.7, 2.7, 2.7, 2.4]}, "highest_power_factor_over_relaxation_time_1e10_W_per_m_K2_s": {"300 K": 16, "600 K": 31, "900 K": 35}, "doping_at_that_power_factor_per_cm3": {"300 K": 7e+20, "600 K": 7e+20, "900 K": 8e+20}, "seebeck_coefficient_at_that_power_factor_microvolt_per_K": {"300 K": 125, "600 K": 172, "900 K": 189}, "gap_of_these_bands_eV": 1.3}, "ground_state": {"method": "r²SCAN+rVV10", "program": "dft", "energy_above_hull_meV_per_atom": 0, "magnetic_order": "none"}, "notes_on_the_results": {"notes": ["The undoped crystal's own electrons and holes change the coefficient by 10 μV/K or more up to 10¹⁸ per cm³ at 900 K, and the second set's often at heavier doping and lower temperature too. Those values hang on the gap, and on giving electrons and holes the same relaxation time. r²SCAN usually makes a gap too narrow. HSE06 gives these bands a gap of 1.58 eV.", "The bands have a gap of 1.30 eV, against a gap of 1.53 eV without spin–orbit coupling.", "Within 0.3 eV of their top, the valence bands have maxima at a point near k = (0.19, −0.17, 1.4) (one valley, in one spin–orbit branch) and at the zone-boundary point k = (0, 0, 1.5) (one valley, in one spin–orbit branch, 0.07 eV lower). Here k is in the reciprocal axes of the conventional cell. Valleys with a barrier of under 15 meV between them count as one. Where the coupling parts the spins, a valley that is named for a point may lie beside it. Where two bands cross, the interpolation can make the crossing look like a valley.", "The sums count the calculated bands' states within 1.2 eV of the band edges, with BoltzTraP2's limit on the Fermi function's argument (fd._FD_XMAX) set to 60. For the second set, our script finds the mean squared velocity at each energy in bins of 0.005 meV, on up to eight randomly shifted k-meshes.", "BoltzTraP2 interpolated the bands from 346 k-points that symmetry leaves distinct, and misses further points near the edges by about 1 meV. As a check, the sums were repeated with those further points in the interpolation, with other random shifts. That changes the given tables of Seebeck coefficients and conductivities by 3% or less, with a coefficient's size taken as at least 86 μV/K and at most 500.", "The undoped values hang on the gap, and the coefficient above all on the assumption that electrons and holes have the same relaxation time. At 600 K they hold only for a perfect crystal, since a real one's defects can outnumber so few carriers. At 300 K so few carriers cross the gap that they aren't given."]}, "run_times": {"this_property": ["r²SCAN single point, 2 runs (9 atoms): 9 s (50 k-points) and 20 s (196 k-points) on 4 vCPUs (AMD EPYC).", "r²SCAN single point with band energies, 4 runs (9 atoms, 50 k-points): from 13 s (bands at 15 k-points) to 27 s (bands at 69 k-points) on 4 vCPUs (AMD EPYC), summing to 78 s.", "r²SCAN+SOC single point with band energies, 3 runs (9 atoms, 50 k-points): from 16 s (bands at 35 k-points) to 81 s (bands at 238 k-points) on 16 vCPUs (AMD EPYC), summing to 2.2 min.", "BoltzTraP2, band interpolation and Boltzmann transport, 2 runs (9 atoms, 18 bands): 28 s (386 irreducible k-points) and 32 s (346 irreducible k-points) on 4 vCPUs (AMD EPYC).", "BoltzTraP2, band interpolation and search for valleys (9 atoms, 18 bands, 346 irreducible k-points): 3 s on 4 vCPUs (AMD EPYC).", "Together these used 46 vCPU-minutes."]}}